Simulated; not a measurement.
{"formula": "C16H19NO4", "space_group": "P2_1", "property": "band gap", "method": {"name": "HSE06, without phonons or spin–orbit coupling, but for the values that name the coupling", "program": "dft", "known_error": ""}, "notes": ["Coordinates of k are in the reciprocal axes of the conventional cell."], "structure": {"cell": {"a": 9.292, "b": 8.905, "c": 8.837, "beta": 103.11}, "sites": [["C", "2a", 0.0353, 0, 0.3871], ["C", "2a", 0.0022, 0.7742, 0.7092], ["C", "2a", 0.0503, 0.7541, 0.2335], ["C", "2a", 0.053, 0.6241, 0.7003], ["C", "2a", 0.1273, 0.8985, 0.3017], ["C", "2a", 0.1165, 0.8525, 0.797], ["C", "2a", 0.1655, 0.6429, 0.201], ["C", "2a", 0.1825, 0.9898, 0.1791], ["C", "2a", 0.1963, 0.6211, 0.7861], ["C", "2a", 0.2561, 0.8629, 0.4354], ["C", "2a", 0.2699, 0.9859, 0.5456], ["C", "2a", 0.2835, 0.605, 0.3465], ["C", "2a", 0.3099, 0.5076, 0.826], ["C", "2a", 0.333, 0.7335, 0.4551], ["C", "2a", 0.4432, 0.5354, 0.9533], ["C", "2a", 0.465, 0.7055, 0.584], ["H", "2a", 0.0083, 0.2058, 0.6836], ["H", "2a", 0.0325, 0.2784, 0.8732], ["H", "2a", 0.0333, 0.4289, 0.5571], ["H", "2a", 0.1057, 0.3166, 0.3455], ["H", "2a", 0.0896, 0.025, 0.0865], ["H", "2a", 0.112, 0.5394, 0.1504], ["H", "2a", 0.1327, 0.9685, 0.831], ["H", "2a", 0.219, 0.69, 0.1137], ["H", "2a", 0.2415, 0.0907, 0.2296], ["H", "2a", 0.243, 0.5204, 0.4181], ["H", "2a", 0.2584, 0.9227, 0.1295], ["H", "2a", 0.3801, 0.5531, 0.3167], ["H", "2a", 0.3739, 0.1931, 0.7359], ["H", "2a", 0.4551, 0.4456, 0.0396], ["H", "2a", 0.4631, 0.7707, 0.6878], ["H", "2a", 0.4756, 0.5859, 0.6116], ["H", "2a", 0.4362, 0.2387, 0.456], ["H", "2a", 0.4385, 0.6432, 1.0093], ["H", "2a", 0.4571, 1.0318, 0.0924], ["O", "2a", 0.1466, 0.0709, 0.511], ["O", "2a", 0.2346, 0.7615, 0.8453], ["O", "2a", 0.3697, 0.0193, 0.6563], ["O", "2a", 0.4045, 0.2864, 0.7946], ["N", "2a", 0.2879, 0.3847, 0.7465]], "relaxed_in": "r²SCAN+rVV10", "starting_structure": "a measured one from the Crystallography Open Database"}, "values": {"band_gap_eV": 3.89, "gap_type": "direct", "valence_top_at": "zone-boundary point k = (0.5, 0, −0.5)", "conduction_bottom_at": "zone-boundary point k = (0.5, 0, −0.5)", "least_direct_gap_eV": 3.89, "band_gap_with_spin_orbit_eV": 3.89}, "ground_state": {"method": "r²SCAN+rVV10", "program": "dft", "energy_above_hull_meV_per_atom": 224, "band_gap_eV": 3.0, "magnetic_order": "none"}, "notes_on_the_results": {"notes": ["Spin–orbit coupling doesn't change the gap in r²SCAN on this structure, and so is taken not to change HSE06's.", "The remaining notes are on the crystal's structure and ground state.", "Its volume ends 7% smaller and its cell's c ends 7% shorter than in the measured structure from which it began. The calculation leaves out thermal and zero-point expansion."]}, "run_times": {"this_property": ["HSE06 single point with band energies (80 atoms, 8 k-points, bands at 5 k-points): 32 s on 32 vCPUs (Intel Xeon).", "r²SCAN single point, 2 runs (80 atoms): 16 s (18 k-points) and 48 s (60 k-points) on 16 vCPUs (Intel Xeon).", "r²SCAN single point with band energies, 3 runs (80 atoms, 18 k-points): from 20 s (bands at 10 k-points) to 36 s (bands at 47 k-points) on 16 vCPUs, summing to 87 s.", "r²SCAN+SOC single point with band energies (80 atoms, 18 k-points, with a search for the band edges over many further k-points): 5.8 min on 16 vCPUs (Intel Xeon).", "Together these used 2.5 vCPU-hours.", "Of these, the runs added for a study of the band edges with spin–orbit coupling (methods run: r²SCAN, r²SCAN+SOC) used 2.2 vCPU-hours.", "A calculation may also rest on runs that weren't added for it."]}}